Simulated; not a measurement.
{"material": "amorphous Be₀.₆Ta₀.₄O₁.₆ on 4H-SiC", "family": "amorphous insulators on GaN and silicon carbide", "design": {"channel": "4H-SiC", "host": "Be", "guest": "Ta", "share": 0.4, "nitrogen": 0}, "what": "one periodic stack of amorphous Be₀.₆Ta₀.₄O₁.₆ and 4H-SiC(0001), with two interfaces", "formula": "Be24Ta16C120H24O76Si120", "method": "Quenched from the melt with the learned potential PET-MAD, and partly relaxed in r²SCAN with the channel's inner planes held. The barriers use this stack's line-up, HSE06 edges for the channel, and dielectric-dependent PBE0 edges for the vibrating glass. The channel is two mirrored halves, whose backs are capped with hydrogen and face each other across a gap.", "check_against_measurements": {"summary": "Barriers for holes were compared with 18 photoemission values from three groups, mostly of simple oxides on GaN. A change of insulator within one group's values was 0.63 eV off, against 1.03 eV for predicting no change, but among the metal oxides alone it was hardly better than predicting no change. Barriers for electrons failed the same check (1.6 eV off, no better than no change), and oxynitrides, the interface's own dipole and the other properties are unchecked.", "properties": {"barrier for holes": {"bar": "missed, with an error in a change of 0.63 eV, where 0.5 was allowed and predicting no change gives 1.03", "least_change_taken_as_resolved": "0.65 eV"}}, "failed": {"barrier for electrons": "an error in a change of 1.63 eV, against a bar of 0.50 and 1.60 for predicting no change"}}, "known_limit": "Against 12 measured cases on GaN and SiC, ten of this method's conduction edges were within about 0.8 eV, as often high as low. MgO's was about 3 eV too low, and that of an oxide of Al and Ti 1.5 eV too high. So a change in the barrier for electrons between insulators was no better than predicting none.", "caveats": ["By our own rule, a cell is partly crystallised if its cations' strongest Bragg peak is over half a perfect crystal's. Glassy ones have 0.15 to 0.4 of it, and some lie between.", "The hybrid's gaps of these glasses can miss those of real films by about 2 eV either way. Silica's is 9.9 eV against a measured 8.9 (Afanas'ev and Stesmans, 2000), and MgO's barriers on GaN are 2.3 eV for holes and 0.1 for electrons, against a measured 1.2 and 2.8 (Supardan and colleagues, 2019)."], "quench_ps": 14.4, "partly_crystallised": false, "strongest_bragg_peak_of_the_cations": 0.207, "barriers_ev": {"electrons": 0.407, "holes": 2.679}, "r2scan_gap_at_one_k_point_ev": 2.367, "largest_force_left_ev_angstrom": 0.069, "structure_from_learned_potential": {"lattice_angstrom": [[9.228, 5.328, 0.0], [-9.228, 5.328, 0.0], [0.0, 0.0, 43.138]], "sites_fractional": [["Si", 0.0051, 0.5081, 0.6362], ["Si", 0.1729, 0.8414, 0.6353], ["Si", 0.0058, 0.0074, 0.6368], ["Si", 0.1659, 0.3364, 0.6348], ["Si", 0.3401, 0.6737, 0.6359], ["Si", 0.335, 0.1694, 0.6319], ["Si", 0.4976, 0.5011, 0.634], ["Si", 0.6688, 0.838, 0.6392], ["Si", 0.5066, 0.0047, 0.6346], ["Si", 0.6693, 0.3378, 0.6338], ["Si", 0.8417, 0.6718, 0.6374], ["Si", 0.8356, 0.1742, 0.6351], ["C", 0.1714, 0.6729, 0.6213], ["C", 0.338, 0.0032, 0.6199], ["C", 0.1681, 0.1709, 0.6198], ["C", 0.333, 0.5029, 0.6206], ["C", 0.5067, 0.8378, 0.6207], ["C", 0.5027, 0.3373, 0.6195], ["C", 0.6705, 0.671, 0.6235], ["C", 0.8355, 0.0035, 0.6229], ["C", 0.6704, 0.1727, 0.6197], ["C", 0.8369, 0.5047, 0.6211], ["C", 0.0039, 0.8394, 0.6214], ["C", 0.0015, 0.3395, 0.6207], ["Si", 0.1675, 0.6678, 0.5774], ["Si", 0.3338, 0.9996, 0.5765], ["Si", 0.1662, 0.167, 0.5765], ["Si", 0.3329, 0.5004, 0.5769], ["Si", 0.5017, 0.834, 0.5773], ["Si", 0.5006, 0.3341, 0.5762], ["Si", 0.6677, 0.6682, 0.5781], ["Si", 0.833, 0.9998, 0.578], ["Si", 0.6674, 0.1676, 0.5765], ["Si", 0.8342, 0.501, 0.5772], ["Si", 0.0004, 0.8343, 0.5775], ["Si", 0.0, 0.3346, 0.577], ["C", 0.1667, 0.5, 0.5624], ["C", 0.3333, 0.8333, 0.5624], ["C", 0.1667, 1.0, 0.5624], ["C", 0.3333, 0.3333, 0.5624], ["C", 0.5, 0.6667, 0.5624], ["C", 0.5, 0.1667, 0.5624], ["C", 0.6667, 0.5, 0.5624], ["C", 0.8333, 0.8333, 0.5624], ["C", 0.6667, 1.0, 0.5624], ["C", 0.8333, 0.3333, 0.5624], ["C", 0.0, 0.6667, 0.5624], ["C", 0.0, 0.1667, 0.5624], ["Si", 0.1667, 0.5, 0.5185], ["Si", 0.3333, 0.8333, 0.5185], ["Si", 0.1667, 1.0, 0.5185], ["Si", 0.3333, 0.3333, 0.5185], ["Si", 0.5, 0.6667, 0.5185], ["Si", 0.5, 0.1667, 0.5185], ["Si", 0.6667, 0.5, 0.5185], ["Si", 0.8333, 0.8333, 0.5185], ["Si", 0.6667, 1.0, 0.5185], ["Si", 0.8333, 0.3333, 0.5185], ["Si", 0.0, 0.6667, 0.5185], ["Si", 0.0, 0.1667, 0.5185], ["C", 0.1667, 0.6667, 0.5039], ["C", 0.3333, 0.0, 0.5039], ["C", 0.1667, 0.1667, 0.5039], ["C", 0.3333, 0.5, 0.5039], ["C", 0.5, 0.8333, 0.5039], ["C", 0.5, 0.3333, 0.5039], ["C", 0.6667, 0.6667, 0.5039], ["C", 0.8333, 0.0, 0.5039], ["C", 0.6667, 0.1667, 0.5039], ["C", 0.8333, 0.5, 0.5039], ["C", 0.0, 0.8333, 0.5039], ["C", 0.0, 0.3333, 0.5039], ["Si", 0.1667, 0.6667, 0.4602], ["Si", 0.3333, 0.0, 0.4602], ["Si", 0.1667, 0.1667, 0.4602], ["Si", 0.3333, 0.5, 0.4602], ["Si", 0.5, 0.8333, 0.4602], ["Si", 0.5, 0.3333, 0.4602], ["Si", 0.6667, 0.6667, 0.4602], ["Si", 0.8333, 0.0, 0.4602], ["Si", 0.6667, 0.1667, 0.4602], ["Si", 0.8333, 0.5, 0.4602], ["Si", 0.0, 0.8333, 0.4602], ["Si", 0.0, 0.3333, 0.4602], ["C", 1.0, 0.5, 0.4457], ["C", 0.1667, 0.8333, 0.4457], ["C", 0.0, 0.0, 0.4457], ["C", 0.1667, 0.3333, 0.4457], ["C", 0.3333, 0.6667, 0.4457], ["C", 0.3333, 0.1667, 0.4457], ["C", 0.5, 0.5, 0.4457], ["C", 0.6667, 0.8333, 0.4457], ["C", 0.5, 1.0, 0.4457], ["C", 0.6667, 0.3333, 0.4457], ["C", 0.8333, 0.6667, 0.4457], ["C", 0.8333, 0.1667, 0.4457], ["Si", 1.0, 0.5, 0.4018], ["Si", 0.1667, 0.8333, 0.4018], ["Si", 0.0, 0.0, 0.4018], ["Si", 0.1667, 0.3333, 0.4018], ["Si", 0.3333, 0.6667, 0.4018], ["Si", 0.3333, 0.1667, 0.4018], ["Si", 0.5, 0.5, 0.4018], ["Si", 0.6667, 0.8333, 0.4018], ["Si", 0.5, 1.0, 0.4018], ["Si", 0.6667, 0.3333, 0.4018], ["Si", 0.8333, 0.6667, 0.4018], ["Si", 0.8333, 0.1667, 0.4018], ["C", 0.1667, 0.6667, 0.3872], ["C", 0.3333, 0.0, 0.3872], ["C", 0.1667, 0.1667, 0.3872], ["C", 0.3333, 0.5, 0.3872], ["C", 0.5, 0.8333, 0.3872], ["C", 0.5, 0.3333, 0.3872], ["C", 0.6667, 0.6667, 0.3872], ["C", 0.8333, 0.0, 0.3872], ["C", 0.6667, 0.1667, 0.3872], ["C", 0.8333, 0.5, 0.3872], ["C", 0.0, 0.8333, 0.3872], ["C", 0.0, 0.3333, 0.3872], ["H", 0.1667, 0.6667, 0.3624], ["H", 0.3333, 0.0, 0.3624], ["H", 0.1667, 0.1667, 0.3624], ["H", 0.3333, 0.5, 0.3624], ["H", 0.5, 0.8333, 0.3624], ["H", 0.5, 0.3333, 0.3624], ["H", 0.6667, 0.6667, 0.3624], ["H", 0.8333, 0.0, 0.3624], ["H", 0.6667, 0.1667, 0.3624], ["H", 0.8333, 0.5, 0.3624], ["H", 0.0, 0.8333, 0.3624], ["H", 0.0, 0.3333, 0.3624], ["Si", 0.9929, 0.4951, 0.9993], ["Si", 0.1658, 0.8325, 0.0016], ["Si", 0.9978, 0.0012, 0.0014], ["Si", 0.1651, 0.3303, 0.0003], ["Si", 0.3344, 0.6665, 0.999], ["Si", 0.3296, 0.1657, 0.0004], ["Si", 0.4939, 0.4985, 0.9986], ["Si", 0.668, 0.8363, 0.9984], ["Si", 0.4943, 0.9953, 0.9994], ["Si", 0.6552, 0.3265, 0.9992], ["Si", 0.8273, 0.6607, 0.0014], ["Si", 0.833, 0.167, 0.999], ["C", 0.1638, 0.6631, 0.0136], ["C", 0.33, 0.9983, 0.0152], ["C", 0.1645, 0.1657, 0.0156], ["C", 0.33, 0.4993, 0.0139], ["C", 0.4992, 0.8314, 0.0143], ["C", 0.4951, 0.3346, 0.0149], ["C", 0.6627, 0.6657, 0.0134], ["C", 0.8314, 0.001, 0.0148], ["C", 0.6637, 0.1631, 0.0135], ["C", 0.8274, 0.4941, 0.0145], ["C", 0.997, 0.831, 0.0142], ["C", 0.9988, 0.3332, 0.0142], ["Si", 0.1664, 0.6658, 0.058], ["Si", 0.333, 0.9998, 0.0585], ["Si", 0.1666, 0.1668, 0.0587], ["Si", 0.333, 0.5, 0.058], ["Si", 0.5001, 0.8331, 0.0579], ["Si", 0.4993, 0.3341, 0.0582], ["Si", 0.6654, 0.6662, 0.0578], ["Si", 0.8325, 0.0004, 0.0583], ["Si", 0.6662, 0.1658, 0.0576], ["Si", 0.832, 0.4983, 0.0582], ["Si", 0.9998, 0.8332, 0.0585], ["Si", 0.9997, 0.3334, 0.0581], ["C", 0.1667, 0.5, 0.0728], ["C", 0.3333, 0.8333, 0.0728], ["C", 0.1667, 1.0, 0.0728], ["C", 0.3333, 0.3333, 0.0728], ["C", 0.5, 0.6667, 0.0728], ["C", 0.5, 0.1667, 0.0728], ["C", 0.6667, 0.5, 0.0728], ["C", 0.8333, 0.8333, 0.0728], ["C", 0.6667, 1.0, 0.0728], ["C", 0.8333, 0.3333, 0.0728], ["C", 0.0, 0.6667, 0.0728], ["C", 0.0, 0.1667, 0.0728], ["Si", 0.1667, 0.5, 0.1167], ["Si", 0.3333, 0.8333, 0.1167], ["Si", 0.1667, 1.0, 0.1167], ["Si", 0.3333, 0.3333, 0.1167], ["Si", 0.5, 0.6667, 0.1167], ["Si", 0.5, 0.1667, 0.1167], ["Si", 0.6667, 0.5, 0.1167], ["Si", 0.8333, 0.8333, 0.1167], ["Si", 0.6667, 1.0, 0.1167], ["Si", 0.8333, 0.3333, 0.1167], ["Si", 0.0, 0.6667, 0.1167], ["Si", 0.0, 0.1667, 0.1167], ["C", 0.1667, 0.6667, 0.1314], ["C", 0.3333, 0.0, 0.1314], ["C", 0.1667, 0.1667, 0.1314], ["C", 0.3333, 0.5, 0.1314], ["C", 0.5, 0.8333, 0.1314], ["C", 0.5, 0.3333, 0.1314], ["C", 0.6667, 0.6667, 0.1314], ["C", 0.8333, 0.0, 0.1314], ["C", 0.6667, 0.1667, 0.1314], ["C", 0.8333, 0.5, 0.1314], ["C", 0.0, 0.8333, 0.1314], ["C", 0.0, 0.3333, 0.1314], ["Si", 0.1667, 0.6667, 0.1751], ["Si", 0.3333, 0.0, 0.1751], ["Si", 0.1667, 0.1667, 0.1751], ["Si", 0.3333, 0.5, 0.1751], ["Si", 0.5, 0.8333, 0.1751], ["Si", 0.5, 0.3333, 0.1751], ["Si", 0.6667, 0.6667, 0.1751], ["Si", 0.8333, 0.0, 0.1751], ["Si", 0.6667, 0.1667, 0.1751], ["Si", 0.8333, 0.5, 0.1751], ["Si", 0.0, 0.8333, 0.1751], ["Si", 0.0, 0.3333, 0.1751], ["C", 1.0, 0.5, 0.1896], ["C", 0.1667, 0.8333, 0.1896], ["C", 0.0, 0.0, 0.1896], ["C", 0.1667, 0.3333, 0.1896], ["C", 0.3333, 0.6667, 0.1896], ["C", 0.3333, 0.1667, 0.1896], ["C", 0.5, 0.5, 0.1896], ["C", 0.6667, 0.8333, 0.1896], ["C", 0.5, 1.0, 0.1896], ["C", 0.6667, 0.3333, 0.1896], ["C", 0.8333, 0.6667, 0.1896], ["C", 0.8333, 0.1667, 0.1896], ["Si", 1.0, 0.5, 0.2335], ["Si", 0.1667, 0.8333, 0.2335], ["Si", 0.0, 0.0, 0.2335], ["Si", 0.1667, 0.3333, 0.2335], ["Si", 0.3333, 0.6667, 0.2335], ["Si", 0.3333, 0.1667, 0.2335], ["Si", 0.5, 0.5, 0.2335], ["Si", 0.6667, 0.8333, 0.2335], ["Si", 0.5, 1.0, 0.2335], ["Si", 0.6667, 0.3333, 0.2335], ["Si", 0.8333, 0.6667, 0.2335], ["Si", 0.8333, 0.1667, 0.2335], ["C", 0.1667, 0.6667, 0.2481], ["C", 0.3333, 0.0, 0.2481], ["C", 0.1667, 0.1667, 0.2481], ["C", 0.3333, 0.5, 0.2481], ["C", 0.5, 0.8333, 0.2481], ["C", 0.5, 0.3333, 0.2481], ["C", 0.6667, 0.6667, 0.2481], ["C", 0.8333, 0.0, 0.2481], ["C", 0.6667, 0.1667, 0.2481], ["C", 0.8333, 0.5, 0.2481], ["C", 0.0, 0.8333, 0.2481], ["C", 0.0, 0.3333, 0.2481], ["H", 0.1667, 0.6667, 0.2729], ["H", 0.3333, 0.0, 0.2729], ["H", 0.1667, 0.1667, 0.2729], ["H", 0.3333, 0.5, 0.2729], ["H", 0.5, 0.8333, 0.2729], ["H", 0.5, 0.3333, 0.2729], ["H", 0.6667, 0.6667, 0.2729], ["H", 0.8333, 0.0, 0.2729], ["H", 0.6667, 0.1667, 0.2729], ["H", 0.8333, 0.5, 0.2729], ["H", 0.0, 0.8333, 0.2729], ["H", 0.0, 0.3333, 0.2729], ["O", 0.0412, 0.5257, 0.7759], ["Ta", 0.0079, 0.2007, 0.7038], ["Ta", 0.4856, 0.4031, 0.8535], ["Ta", 0.4776, 0.8736, 0.8844], ["Be", 0.7572, 0.1486, 0.7398], ["O", 0.5282, 0.0168, 0.6715], ["O", 0.8244, 0.4308, 0.8114], ["O", 0.5695, 0.58, 0.8307], ["O", 0.2868, 0.5304, 0.7637], ["O", 0.0533, 0.2759, 0.7839], ["O", 0.1414, 0.3239, 0.6723], ["Be", 0.9545, 0.8494, 0.7466], ["O", 0.4424, 0.4594, 0.8934], ["O", 0.7924, 0.8134, 0.8579], ["Ta", 0.9615, 0.9341, 0.8783], ["Be", 0.6393, 0.744, 0.843], ["Be", 0.8911, 0.3276, 0.939], ["O", 0.4144, 0.2277, 0.723], ["O", 0.5915, 0.0256, 0.8039], ["Ta", 0.6642, 0.2322, 0.802], ["O", 0.3203, 0.1782, 0.8607], ["O", 0.68, 0.8474, 0.9613], ["O", 0.1867, 0.6929, 0.7276], ["O", 0.0459, 0.0741, 0.8481], ["O", 0.2797, 0.3636, 0.8324], ["Be", 0.6876, 0.6661, 0.7499], ["O", 0.6603, 0.335, 0.6726], ["O", 0.1624, 0.3169, 0.9621], ["O", 0.3289, 0.8255, 0.9117], ["O", 0.4485, 0.0141, 0.8597], ["O", 0.3616, 0.6856, 0.6726], ["Ta", 0.0984, 0.6927, 0.863], ["O", 0.2815, 0.9521, 0.8149], ["Be", 0.5733, 0.5585, 0.7909], ["O", 0.2828, 0.7381, 0.851], ["O", 0.6315, 0.0367, 0.9013], ["O", 0.8616, 0.988, 0.9101], ["O", 0.0415, 0.5992, 0.9047], ["O", 0.6396, 0.1592, 0.7218], ["O", 0.7371, 0.2352, 0.848], ["Be", 0.3479, 0.8323, 0.9477], ["O", 0.4752, 0.5081, 0.9603], ["Ta", 0.225, 0.0477, 0.7048], ["Be", 0.76, 0.8937, 0.7126], ["Be", 0.4764, 0.2062, 0.9474], ["O", 0.3457, 0.9803, 0.7269], ["O", 0.9996, 0.3099, 0.9137], ["O", 0.8587, 0.1863, 0.9608], ["Ta", 0.2483, 0.3658, 0.7885], ["O", 0.0046, 0.3342, 0.7292], ["O", 0.9998, 0.0174, 0.964], ["Ta", 0.0233, 0.6776, 0.7027], ["Ta", 0.0287, 0.1652, 0.9344], ["O", 0.7392, 0.5951, 0.7824], ["O", 0.1411, 0.1522, 0.7246], ["Be", 0.4935, 0.7745, 0.6926], ["O", 0.4811, 0.4795, 0.672], ["O", 0.4408, 0.3976, 0.7789], ["O", 0.4654, 0.9755, 0.9624], ["O", 0.0134, 0.5321, 0.674], ["Be", 0.4449, 0.689, 0.7566], ["Ta", 0.4121, 0.8735, 0.8156], ["Be", 0.4225, 0.2476, 0.7896], ["Ta", 0.4104, 0.5713, 0.9247], ["O", 0.5379, 0.8146, 0.8443], ["O", 0.5695, 0.6773, 0.7705], ["O", 0.7988, 0.2416, 0.7709], ["O", 0.1765, 0.8562, 0.6738], ["O", 0.1439, 0.8965, 0.869], ["O", 0.6592, 0.8352, 0.6789], ["O", 0.8354, 0.652, 0.9632], ["Be", 0.2007, 0.1829, 0.8363], ["O", 0.4537, 0.1809, 0.9107], ["O", 0.3329, 0.1664, 0.6696], ["O", 0.7765, 0.3239, 0.9148], ["O", 0.9536, 0.7877, 0.9099], ["O", 0.8214, 0.0554, 0.7235], ["O", 0.5129, 0.1854, 0.7718], ["Be", 0.4914, 0.1297, 0.7367], ["O", 0.2447, 0.5297, 0.9047], ["O", 0.6346, 0.5285, 0.7262], ["O", 0.2356, 0.1502, 0.7973], ["O", 0.9112, 0.6061, 0.7384], ["Be", 0.7086, 0.8832, 0.9277], ["O", 0.6249, 0.3054, 0.9627], ["Ta", 0.5454, 0.3863, 0.6991], ["O", 0.6388, 0.3986, 0.8728], ["Be", 0.1929, 0.6132, 0.7595], ["O", 0.9963, 0.6831, 0.8282], ["O", 0.4688, 0.7924, 0.7272], ["O", 0.0292, 0.8413, 0.779], ["Be", 0.6632, 0.137, 0.6878], ["O", 0.3424, 0.7646, 0.7808], ["Be", 0.9751, 0.3508, 0.7659], ["Ta", 0.9939, 0.6844, 0.9385], ["O", 0.8291, 0.1825, 0.6733], ["O", 0.8675, 0.6729, 0.6748], ["Be", 0.168, 0.9757, 0.7947], ["O", 0.1631, 0.8125, 0.9618], ["O", 0.1495, 0.1277, 0.9083], ["O", 0.0212, 0.027, 0.6746], ["O", 0.5251, 0.292, 0.8207], ["Be", 0.2994, 0.0165, 0.8514], ["Be", 0.3425, 0.8295, 0.7267], ["Be", 0.0766, 0.4563, 0.8947], ["O", 0.0218, 0.4739, 0.8589], ["Be", 0.3053, 0.1619, 0.898], ["O", 0.3434, 0.6792, 0.9602], ["Be", 0.8788, 0.3889, 0.8417], ["Ta", 0.9238, 0.6175, 0.7852], ["O", 0.9752, 0.4913, 0.9604], ["Ta", 0.6348, 0.2217, 0.8882], ["O", 0.0616, 0.8719, 0.7202], ["O", 0.3336, 0.1654, 0.9633], ["O", 0.8046, 0.8121, 0.7353], ["O", 0.5562, 0.7589, 0.9085]]}, "structure_after_r2scan": {"lattice_angstrom": [[9.228, 5.328, 0.0], [-9.228, 5.328, 0.0], [0.0, 0.0, 43.138]], "sites_fractional": [["Si", 0.0044, 0.5056, 0.636], ["Si", 0.1724, 0.8397, 0.6351], ["Si", 0.003, 0.0048, 0.6364], ["Si", 0.1657, 0.3348, 0.6347], ["Si", 0.3393, 0.6719, 0.6357], ["Si", 0.3341, 0.1677, 0.6321], ["Si", 0.4965, 0.4991, 0.6341], ["Si", 0.668, 0.8348, 0.6387], ["Si", 0.5061, 0.0029, 0.6346], ["Si", 0.6693, 0.337, 0.6337], ["Si", 0.8419, 0.6701, 0.6373], ["Si", 0.8348, 0.1713, 0.6349], ["C", 0.1708, 0.6713, 0.6214], ["C", 0.3377, 0.0021, 0.6201], ["C", 0.1675, 0.1691, 0.62], ["C", 0.3325, 0.5016, 0.6206], ["C", 0.5058, 0.836, 0.6206], ["C", 0.5017, 0.3356, 0.6196], ["C", 0.67, 0.6683, 0.6236], ["C", 0.8338, 0.0012, 0.6224], ["C", 0.67, 0.1714, 0.6199], ["C", 0.8368, 0.5032, 0.621], ["C", 0.0035, 0.8381, 0.6215], ["C", 0.001, 0.3375, 0.6208], ["Si", 0.1674, 0.6675, 0.5773], ["Si", 0.3338, 0.9995, 0.5766], ["Si", 0.1661, 0.1668, 0.5766], ["Si", 0.3328, 0.5001, 0.5769], ["Si", 0.5016, 0.8337, 0.5772], ["Si", 0.5003, 0.3337, 0.5762], ["Si", 0.6676, 0.6675, 0.578], ["Si", 0.8326, 0.9994, 0.5778], ["Si", 0.6674, 0.1675, 0.5766], ["Si", 0.8342, 0.5007, 0.5771], ["Si", 0.0004, 0.8341, 0.5774], ["Si", 0.9999, 0.3343, 0.577], ["C", 0.1667, 0.5, 0.5624], ["C", 0.3333, 0.8333, 0.5624], ["C", 0.1667, 1.0, 0.5624], ["C", 0.3333, 0.3333, 0.5624], ["C", 0.5, 0.6667, 0.5624], ["C", 0.5, 0.1667, 0.5624], ["C", 0.6667, 0.5, 0.5624], ["C", 0.8333, 0.8333, 0.5624], ["C", 0.6667, 1.0, 0.5624], ["C", 0.8333, 0.3333, 0.5624], ["C", 0.0, 0.6667, 0.5624], ["C", 0.0, 0.1667, 0.5624], ["Si", 0.1667, 0.5, 0.5185], ["Si", 0.3333, 0.8333, 0.5185], ["Si", 0.1667, 1.0, 0.5185], ["Si", 0.3333, 0.3333, 0.5185], ["Si", 0.5, 0.6667, 0.5185], ["Si", 0.5, 0.1667, 0.5185], ["Si", 0.6667, 0.5, 0.5185], ["Si", 0.8333, 0.8333, 0.5185], ["Si", 0.6667, 1.0, 0.5185], ["Si", 0.8333, 0.3333, 0.5185], ["Si", 0.0, 0.6667, 0.5185], ["Si", 0.0, 0.1667, 0.5185], ["C", 0.1667, 0.6667, 0.5039], ["C", 0.3333, 0.0, 0.5039], ["C", 0.1667, 0.1667, 0.5039], ["C", 0.3333, 0.5, 0.5039], ["C", 0.5, 0.8333, 0.5039], ["C", 0.5, 0.3333, 0.5039], ["C", 0.6667, 0.6667, 0.5039], ["C", 0.8333, 0.0, 0.5039], ["C", 0.6667, 0.1667, 0.5039], ["C", 0.8333, 0.5, 0.5039], ["C", 0.0, 0.8333, 0.5039], ["C", 0.0, 0.3333, 0.5039], ["Si", 0.1667, 0.6667, 0.4602], ["Si", 0.3333, 0.0, 0.4602], ["Si", 0.1667, 0.1667, 0.4602], ["Si", 0.3333, 0.5, 0.4602], ["Si", 0.5, 0.8333, 0.4602], ["Si", 0.5, 0.3333, 0.4602], ["Si", 0.6667, 0.6667, 0.4602], ["Si", 0.8333, 0.0, 0.4602], ["Si", 0.6667, 0.1667, 0.4602], ["Si", 0.8333, 0.5, 0.4602], ["Si", 0.0, 0.8333, 0.4602], ["Si", 0.0, 0.3333, 0.4602], ["C", 1.0, 0.5, 0.4457], ["C", 0.1667, 0.8333, 0.4457], ["C", 0.0, 0.0, 0.4457], ["C", 0.1667, 0.3333, 0.4457], ["C", 0.3333, 0.6667, 0.4457], ["C", 0.3333, 0.1667, 0.4457], ["C", 0.5, 0.5, 0.4457], ["C", 0.6667, 0.8333, 0.4457], ["C", 0.5, 1.0, 0.4457], ["C", 0.6667, 0.3333, 0.4457], ["C", 0.8333, 0.6667, 0.4457], ["C", 0.8333, 0.1667, 0.4457], ["Si", 1.0, 0.5, 0.4018], ["Si", 0.1667, 0.8333, 0.4018], ["Si", 0.0, 0.0, 0.4018], ["Si", 0.1667, 0.3333, 0.4018], ["Si", 0.3333, 0.6667, 0.4018], ["Si", 0.3333, 0.1667, 0.4018], ["Si", 0.5, 0.5, 0.4018], ["Si", 0.6667, 0.8333, 0.4018], ["Si", 0.5, 1.0, 0.4018], ["Si", 0.6667, 0.3333, 0.4018], ["Si", 0.8333, 0.6667, 0.4018], ["Si", 0.8333, 0.1667, 0.4018], ["C", 0.1667, 0.6667, 0.3872], ["C", 0.3333, 0.0, 0.3872], ["C", 0.1667, 0.1667, 0.3872], ["C", 0.3333, 0.5, 0.3872], ["C", 0.5, 0.8333, 0.3872], ["C", 0.5, 0.3333, 0.3872], ["C", 0.6667, 0.6667, 0.3872], ["C", 0.8333, 0.0, 0.3872], ["C", 0.6667, 0.1667, 0.3872], ["C", 0.8333, 0.5, 0.3872], ["C", 0.0, 0.8333, 0.3872], ["C", 0.0, 0.3333, 0.3872], ["H", 0.1667, 0.6667, 0.3624], ["H", 0.3333, 0.0, 0.3624], ["H", 0.1667, 0.1667, 0.3624], ["H", 0.3333, 0.5, 0.3624], ["H", 0.5, 0.8333, 0.3624], ["H", 0.5, 0.3333, 0.3624], ["H", 0.6667, 0.6667, 0.3624], ["H", 0.8333, 0.0, 0.3624], ["H", 0.6667, 0.1667, 0.3624], ["H", 0.8333, 0.5, 0.3624], ["H", 0.0, 0.8333, 0.3624], ["H", 0.0, 0.3333, 0.3624], ["Si", 0.9924, 0.4927, 0.0003], ["Si", 0.163, 0.8299, 0.0012], ["Si", 0.9978, 0.9989, 0.002], ["Si", 0.1653, 0.3277, 0.0005], ["Si", 0.3352, 0.6641, 0.9994], ["Si", 0.3302, 0.1638, 0.0003], ["Si", 0.4946, 0.4959, 0.9991], ["Si", 0.6678, 0.8342, 0.9985], ["Si", 0.4945, 0.9932, 0.9997], ["Si", 0.6557, 0.3252, 0.9992], ["Si", 0.8276, 0.6606, 0.0009], ["Si", 0.8329, 0.164, 0.9991], ["C", 0.1641, 0.6618, 0.0133], ["C", 0.3291, 0.9959, 0.0149], ["C", 0.165, 0.1637, 0.0157], ["C", 0.33, 0.4968, 0.014], ["C", 0.4996, 0.8298, 0.0145], ["C", 0.4956, 0.3323, 0.015], ["C", 0.6629, 0.664, 0.0132], ["C", 0.8312, 0.9988, 0.0148], ["C", 0.6642, 0.1619, 0.0134], ["C", 0.8271, 0.4937, 0.0144], ["C", 0.996, 0.8293, 0.0145], ["C", 0.9988, 0.3309, 0.0141], ["Si", 0.1666, 0.6657, 0.058], ["Si", 0.3324, 0.9992, 0.0584], ["Si", 0.1668, 0.1665, 0.0588], ["Si", 0.3329, 0.4994, 0.0581], ["Si", 0.5003, 0.8328, 0.058], ["Si", 0.4993, 0.3336, 0.0583], ["Si", 0.6656, 0.666, 0.0578], ["Si", 0.8323, 1.0, 0.0583], ["Si", 0.6663, 0.1655, 0.0577], ["Si", 0.8316, 0.4983, 0.0582], ["Si", 0.9994, 0.8328, 0.0586], ["Si", 0.9997, 0.3329, 0.0582], ["C", 0.1667, 0.5, 0.0728], ["C", 0.3333, 0.8333, 0.0728], ["C", 0.1667, 1.0, 0.0728], ["C", 0.3333, 0.3333, 0.0728], ["C", 0.5, 0.6667, 0.0728], ["C", 0.5, 0.1667, 0.0728], ["C", 0.6667, 0.5, 0.0728], ["C", 0.8333, 0.8333, 0.0728], ["C", 0.6667, 1.0, 0.0728], ["C", 0.8333, 0.3333, 0.0728], ["C", 0.0, 0.6667, 0.0728], ["C", 0.0, 0.1667, 0.0728], ["Si", 0.1667, 0.5, 0.1167], ["Si", 0.3333, 0.8333, 0.1167], ["Si", 0.1667, 1.0, 0.1167], ["Si", 0.3333, 0.3333, 0.1167], ["Si", 0.5, 0.6667, 0.1167], ["Si", 0.5, 0.1667, 0.1167], ["Si", 0.6667, 0.5, 0.1167], ["Si", 0.8333, 0.8333, 0.1167], ["Si", 0.6667, 1.0, 0.1167], ["Si", 0.8333, 0.3333, 0.1167], ["Si", 0.0, 0.6667, 0.1167], ["Si", 0.0, 0.1667, 0.1167], ["C", 0.1667, 0.6667, 0.1314], ["C", 0.3333, 0.0, 0.1314], ["C", 0.1667, 0.1667, 0.1314], ["C", 0.3333, 0.5, 0.1314], ["C", 0.5, 0.8333, 0.1314], ["C", 0.5, 0.3333, 0.1314], ["C", 0.6667, 0.6667, 0.1314], ["C", 0.8333, 0.0, 0.1314], ["C", 0.6667, 0.1667, 0.1314], ["C", 0.8333, 0.5, 0.1314], ["C", 0.0, 0.8333, 0.1314], ["C", 0.0, 0.3333, 0.1314], ["Si", 0.1667, 0.6667, 0.1751], ["Si", 0.3333, 0.0, 0.1751], ["Si", 0.1667, 0.1667, 0.1751], ["Si", 0.3333, 0.5, 0.1751], ["Si", 0.5, 0.8333, 0.1751], ["Si", 0.5, 0.3333, 0.1751], ["Si", 0.6667, 0.6667, 0.1751], ["Si", 0.8333, 0.0, 0.1751], ["Si", 0.6667, 0.1667, 0.1751], ["Si", 0.8333, 0.5, 0.1751], ["Si", 0.0, 0.8333, 0.1751], ["Si", 0.0, 0.3333, 0.1751], ["C", 1.0, 0.5, 0.1896], ["C", 0.1667, 0.8333, 0.1896], ["C", 0.0, 0.0, 0.1896], ["C", 0.1667, 0.3333, 0.1896], ["C", 0.3333, 0.6667, 0.1896], ["C", 0.3333, 0.1667, 0.1896], ["C", 0.5, 0.5, 0.1896], ["C", 0.6667, 0.8333, 0.1896], ["C", 0.5, 1.0, 0.1896], ["C", 0.6667, 0.3333, 0.1896], ["C", 0.8333, 0.6667, 0.1896], ["C", 0.8333, 0.1667, 0.1896], ["Si", 1.0, 0.5, 0.2335], ["Si", 0.1667, 0.8333, 0.2335], ["Si", 0.0, 0.0, 0.2335], ["Si", 0.1667, 0.3333, 0.2335], ["Si", 0.3333, 0.6667, 0.2335], ["Si", 0.3333, 0.1667, 0.2335], ["Si", 0.5, 0.5, 0.2335], ["Si", 0.6667, 0.8333, 0.2335], ["Si", 0.5, 1.0, 0.2335], ["Si", 0.6667, 0.3333, 0.2335], ["Si", 0.8333, 0.6667, 0.2335], ["Si", 0.8333, 0.1667, 0.2335], ["C", 0.1667, 0.6667, 0.2481], ["C", 0.3333, 0.0, 0.2481], ["C", 0.1667, 0.1667, 0.2481], ["C", 0.3333, 0.5, 0.2481], ["C", 0.5, 0.8333, 0.2481], ["C", 0.5, 0.3333, 0.2481], ["C", 0.6667, 0.6667, 0.2481], ["C", 0.8333, 0.0, 0.2481], ["C", 0.6667, 0.1667, 0.2481], ["C", 0.8333, 0.5, 0.2481], ["C", 0.0, 0.8333, 0.2481], ["C", 0.0, 0.3333, 0.2481], ["H", 0.1667, 0.6667, 0.2729], ["H", 0.3333, 0.0, 0.2729], ["H", 0.1667, 0.1667, 0.2729], ["H", 0.3333, 0.5, 0.2729], ["H", 0.5, 0.8333, 0.2729], ["H", 0.5, 0.3333, 0.2729], ["H", 0.6667, 0.6667, 0.2729], ["H", 0.8333, 0.0, 0.2729], ["H", 0.6667, 0.1667, 0.2729], ["H", 0.8333, 0.5, 0.2729], ["H", 0.0, 0.8333, 0.2729], ["H", 0.0, 0.3333, 0.2729], ["O", 0.0373, 0.511, 0.7756], ["Ta", 0.0116, 0.1908, 0.703], ["Ta", 0.4932, 0.3929, 0.853], ["Ta", 0.4717, 0.8597, 0.884], ["Be", 0.7641, 0.1351, 0.7396], ["O", 0.5272, 0.0125, 0.6716], ["O", 0.8226, 0.4157, 0.8111], ["O", 0.5719, 0.569, 0.8299], ["O", 0.2881, 0.5175, 0.7631], ["O", 0.0531, 0.2668, 0.7856], ["O", 0.1431, 0.3205, 0.6724], ["Be", 0.9561, 0.8348, 0.7469], ["O", 0.4547, 0.4524, 0.8933], ["O", 0.7902, 0.8081, 0.856], ["Ta", 0.9609, 0.9229, 0.8764], ["Be", 0.6339, 0.7311, 0.842], ["Be", 0.8899, 0.3111, 0.9379], ["O", 0.42, 0.2146, 0.7235], ["O", 0.5805, 0.0051, 0.805], ["Ta", 0.6641, 0.2128, 0.802], ["O", 0.3225, 0.1751, 0.8606], ["O", 0.6798, 0.8437, 0.9612], ["O", 0.1854, 0.6811, 0.7273], ["O", 0.0442, 0.0725, 0.8488], ["O", 0.2814, 0.3563, 0.8315], ["Be", 0.6904, 0.653, 0.7491], ["O", 0.6619, 0.3397, 0.6725], ["O", 0.1632, 0.3113, 0.9622], ["O", 0.334, 0.818, 0.9133], ["O", 0.4501, 0.0096, 0.861], ["O", 0.3599, 0.6824, 0.6725], ["Ta", 0.0783, 0.6851, 0.867], ["O", 0.2813, 0.9473, 0.8154], ["Be", 0.574, 0.5431, 0.7901], ["O", 0.2708, 0.7405, 0.8542], ["O", 0.6334, 0.0232, 0.9002], ["O", 0.8669, 0.9692, 0.9106], ["O", 0.0628, 0.5852, 0.9077], ["O", 0.6449, 0.1446, 0.7221], ["O", 0.7385, 0.2219, 0.8481], ["Be", 0.3738, 0.8271, 0.9477], ["O", 0.4791, 0.5014, 0.9607], ["Ta", 0.234, 0.0393, 0.7054], ["Be", 0.7667, 0.8825, 0.7113], ["Be", 0.4799, 0.2084, 0.9472], ["O", 0.351, 0.9674, 0.7269], ["O", 0.0012, 0.2994, 0.9134], ["O", 0.8596, 0.1783, 0.9608], ["Ta", 0.2482, 0.348, 0.7877], ["O", 0.0015, 0.3168, 0.7301], ["O", 0.0018, 0.0113, 0.9644], ["Ta", 0.0232, 0.6718, 0.7023], ["Ta", 0.034, 0.1576, 0.9347], ["O", 0.7393, 0.5798, 0.7818], ["O", 0.1507, 0.1494, 0.7239], ["Be", 0.4936, 0.7626, 0.6923], ["O", 0.4766, 0.4759, 0.6722], ["O", 0.4445, 0.3848, 0.7785], ["O", 0.4697, 0.9727, 0.9627], ["O", 0.0121, 0.526, 0.674], ["Be", 0.445, 0.6619, 0.754], ["Ta", 0.3975, 0.8541, 0.8163], ["Be", 0.4263, 0.2357, 0.7893], ["Ta", 0.4183, 0.5605, 0.9241], ["O", 0.5204, 0.7882, 0.8443], ["O", 0.5708, 0.6614, 0.7694], ["O", 0.7987, 0.2211, 0.7715], ["O", 0.1787, 0.8536, 0.6739], ["O", 0.1479, 0.903, 0.868], ["O", 0.6585, 0.8277, 0.6786], ["O", 0.8378, 0.6544, 0.9622], ["Be", 0.201, 0.1801, 0.8376], ["O", 0.457, 0.1757, 0.9107], ["O", 0.3347, 0.166, 0.6703], ["O", 0.7747, 0.3092, 0.9149], ["O", 0.9537, 0.7378, 0.9003], ["O", 0.8248, 0.0416, 0.7228], ["O", 0.516, 0.1722, 0.7718], ["Be", 0.4978, 0.1187, 0.7365], ["O", 0.2531, 0.5157, 0.9039], ["O", 0.6338, 0.5171, 0.7253], ["O", 0.2353, 0.1406, 0.7961], ["O", 0.9147, 0.6041, 0.7386], ["Be", 0.7097, 0.8739, 0.9274], ["O", 0.6279, 0.3066, 0.9625], ["Ta", 0.5386, 0.3765, 0.6981], ["O", 0.6462, 0.3885, 0.8719], ["Be", 0.1918, 0.6014, 0.7597], ["O", 0.9854, 0.6713, 0.83], ["O", 0.4657, 0.7738, 0.7274], ["O", 0.0292, 0.83, 0.7798], ["Be", 0.6665, 0.1169, 0.6884], ["O", 0.318, 0.7441, 0.7825], ["Be", 0.9746, 0.3362, 0.7665], ["Ta", 0.9905, 0.6627, 0.9388], ["O", 0.8288, 0.1743, 0.6733], ["O", 0.8715, 0.673, 0.6747], ["Be", 0.167, 0.9661, 0.7948], ["O", 0.1453, 0.8045, 0.9616], ["O", 0.1559, 0.1235, 0.9088], ["O", 0.0105, 0.02, 0.6745], ["O", 0.5251, 0.2772, 0.8206], ["Be", 0.3012, 0.0115, 0.8513], ["Be", 0.3415, 0.8137, 0.7263], ["Be", 0.0825, 0.449, 0.8945], ["O", 0.0157, 0.4684, 0.8601], ["Be", 0.3088, 0.1555, 0.8978], ["O", 0.3493, 0.6746, 0.9606], ["Be", 0.8772, 0.3784, 0.8418], ["Ta", 0.9239, 0.6052, 0.786], ["O", 0.9712, 0.4848, 0.961], ["Ta", 0.6344, 0.206, 0.8879], ["O", 0.0675, 0.8685, 0.7209], ["O", 0.3366, 0.1645, 0.9632], ["O", 0.8071, 0.7998, 0.735], ["O", 0.5596, 0.7501, 0.9082]]}, "definitions": "The barrier for holes is the channel's valence edge less the insulator's, and that for electrons is the insulator's conduction edge less the channel's. By our own rule, the glass's valence edge passes over one filled level for every 20 anions, which in oxides usually puts it 0.2 to 0.7 eV under the highest, and with nitrogen can put it further. Its conduction edge passes over up to as many empty levels that are spread over fewer than ten atoms.", "run_times": ["r²SCAN and HSE06 on the channel's crystal (8 atoms): 8 s on 16 vCPUs (Intel Xeon).", "melt, quench and vibrations of the glass with PET-MAD, 6 runs (117 atoms): 2,863 to 4,003 s each on 4 vCPUs (AMD EPYC).", "r²SCAN relaxation of the glass in the DFT code, 6 runs (117 atoms): 340 to 501 s each on 16 vCPUs (AMD EPYC, Intel Xeon).", "levels of the glass in the DFT code, once with HSE06 and twice with dielectric-dependent PBE0, 6 runs (117 atoms): 192 to 860 s each on 16 vCPUs (AMD EPYC, Intel Xeon).", "melt and quench of the insulator on the channel with PET-MAD, 10 runs (284 atoms): 579 to 1,883 s each on 16 vCPUs (AMD EPYC, Intel Xeon).", "r²SCAN relaxation of the stack in the DFT code, 10 runs (380 atoms): 166 to 688 s each on 16 vCPUs (Intel Xeon)."]}